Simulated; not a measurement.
{"formula": "ScPt2Si", "space_group": "Cmcm", "property": "surface energy and work function", "of": {"face": "(1 3 0)", "termination": "Si, with Sc at 0.38 Å beneath it as cut"}, "method": {"name": "r²SCAN on a slab", "program": "dft", "known_error": "In our r²SCAN tests, work functions were 0.2 eV too low on average and up to 0.7 (37 faces of 16 crystals), and five elements' mean surface energies within 21% of measurement; compounds' are untested."}, "notes": ["The surface stress is rough: in our test on one face of a metal, it went from 0.8 to 1.9 N/m with the mesh and the thickness.", "The cut breaks 15.5 Sc–Pt (2.92 to 2.97 Å), 7.7 Pt–Pt (2.82 to 2.94 Å), 7.7 Pt–Si (2.50 Å) and 7.7 Sc–Si (2.77 to 2.84 Å) bonds per nm², for the two new faces together.", "The slab is bare and stoichiometric. A learned potential (PET-OMat) chose its cut and starting positions, from which r²SCAN relaxed it. A reconstruction may have been missed, and no other thickness was tried.", "The values leave out spin–orbit coupling."], "values": {"surface_energy_J_per_m2": 1.59, "work_function_eV": 4.38, "tensile_surface_stress_averaged_over_directions_N_per_m": 1.6, "outer_atoms_move_out_from_slab_middle_A": {"Si": -0.06}}, "structure": {"cell": {"a": 3.705, "b": 9.834, "c": 6.971}, "sites": [["Sc", "4c", 0, 0.049, 0.25], ["Pt", "8f", 0, 0.361, 0.0481], ["Si", "4c", 0, 0.7677, 0.25]], "relaxed_in": "r²SCAN", "starting_structure": "a calculated one from the Materials Project", "slab": {"atoms": 40, "thickness_A": 12.3, "surface_cell": {"a": 6.97, "b": 7.42, "gamma": 90.0}}}, "ground_state": {"method": "r²SCAN", "program": "dft", "energy_above_hull_meV_per_atom": 0, "magnetic_order": "none"}, "run_times": {"this_property": ["The learned potential PET-OMat, first guess at the structure, which DFT may not use (8 atoms): 8 s on 4 vCPUs (AMD EPYC).", "The learned potential PET-OMat, screening and relaxations of candidate slabs, 3 runs (at most 112 atoms): from 31 s (1 face) to 4.0 min (13 faces) on 16 vCPUs, summing to 5.1 min.", "r²SCAN relaxation in a fixed cell, 4 runs (cell with vacuum): from 36 s (16 atoms, 100 k-points, 5 steps) to 86 s (32 atoms, 35 k-points, 6 steps) on 16 vCPUs (AMD EPYC), summing to 4.1 min.", "r²SCAN single point, 8 runs: from 14 s (8 atoms, 2,250 k-points) to 1.8 min (32 atoms, 88 k-points, cell with vacuum) on 16 vCPUs (AMD EPYC), summing to 5.7 min.", "Together these used 4.0 vCPU-hours.", "These runs were for 4 cuts of its faces together."]}}